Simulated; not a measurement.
{"formula": "Cr2IrAl2B2", "space_group": "Cmmm", "property": "Mössbauer parameters", "of": {"nucleus": "193Ir"}, "method": {"name": "r²SCAN", "program": "dft", "known_error": "These runs use the DFT code's usual PAW data, as the ground state did."}, "notes": ["The hyperfine field rests on the calculated magnetic order, leaves out its orbital and dipolar parts, which can be as large, and isn't given as a value. It has hardly been tested at this nucleus, and may be several times off.", "Spin–orbit coupling is left out, which can move the gradients at and beside Ir. In our tests it moved some heavy elements' by next to nothing, and Bi's in Bi₂Se₃ by over half.", "The gradients are those of the magnetic state, whose order, uneven filling of the orbitals or slight distortion can give a site a gradient or an asymmetry that the structure's symmetry forbids.", "The remaining notes are on the crystal's structure and ground state.", "r²SCAN puts the magnetic metals Cr, Fe and Co too low in energy beside many of their compounds, so one that has been made can seem unstable, most of all where that element is among its competing phases."], "caution": "The crystal's structure or ground state is in some doubt; see the notes after the results.", "structure": {"cell": {"a": 2.935, "b": 16.908, "c": 2.955}, "sites": [["Cr", "4i", 0, 0.1841, 0], ["Ir", "2a", 0, 0, 0], ["Al", "4j", 0, 0.4113, 0.5], ["B", "4j", 0, 0.2789, 0.5]], "relaxed_in": "r²SCAN", "starting_structure": "a calculated one, made by putting other elements into a structure from the Materials Project or the Crystallography Open Database and relaxing it with the learned potential PET-OMat"}, "values": {"sites": {"Ir": {"isomer_shift_mm_per_s": -0.35, "quadrupole_splitting_mm_per_s": 0.3, "Vzz_1e21_V_per_m2": 1.84, "asymmetry": 0.67, "Vzz_axis": "along c", "contact_hyperfine_field_T": null}}}, "ground_state": {"method": "r²SCAN", "program": "dft", "energy_above_hull_meV_per_atom": 24, "magnetic_order": "ferromagnetic", "kind_of_order_is_decided_in_this_method": false}, "notes_on_the_results": {"notes": ["The parameters are for atoms at rest. Velocities are for the γ ray of 73 keV. The splitting has the sign of eQVzz, for the ground level's tabulated quadrupole moment Q of +751 mb (Stone, IAEA, INDC(NDS)-0833, 2021).", "At Ir, a coarser mesh of k-points changes the quadrupole splitting by 0.02 mm/s.", "At Ir the calculation gives a contact hyperfine field of −3.6 T, counted as positive along the crystal's net spin moment.", "By Löwdin's projections in the DFT code, Ir's d orbitals hold 8.21 electrons, and dxy + dx²−y² − (dxz + dyz)/2 − dz² is 0.00, with z along the axis of Vzz. These counts move charge from anions to cations, so they compare only between sites with like neighbours, and to about 0.03 electron. A positive imbalance makes Vzz more positive, but uneven p orbitals, which aren't counted, often outweigh it.", "The isomer shift is against Ir metal, from the density at the nucleus by a straight line that is fitted to the measured shifts of 7 sites. So few sites make the known error itself unsure, and five of them are complex ions, which we calculated in salts of our own choice.", "The remaining notes are on the crystal's structure and ground state.", "The magnetic order is undecided, since the lowest states are too close to rank with confidence. DFT often gives a metal weak moments that the real one lacks, so this one's may not be real."]}, "run_times": {"this_property": ["r²SCAN single point with electric field gradients (7 atoms, 5,400 k-points, spin-polarised): 84 s on 16 vCPUs (Intel Xeon).", "r²SCAN single point with electric field gradients on a coarser k-mesh as a check (7 atoms, 2,700 k-points, spin-polarised): 2.0 min on 4 vCPUs (Intel Xeon).", "r²SCAN single point (7 atoms, 1,440 k-points, spin-polarised): 26 s on 16 vCPUs (AMD EPYC).", "Together these used 37 vCPU-minutes."]}}